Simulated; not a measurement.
{"formula": "YMn9Fe3", "space_group": "C2/m", "property": "orbital make-up of the electronic states", "method": {"name": "r²SCAN, with Löwdin's projections of the states", "program": "our DFT code", "known_error": "In our tests on 61 crystals, our DFT code and VASP agreed within 0.05 eV on a centre and 1 point on a share nine times in ten, but another choice of orbitals often changes a share by 10 to 60% of itself, and typically moves a centre by 0.1 eV, or by 0.3 for an early metal's d and 0.7 for a metal's p."}, "notes": ["Our DFT code projects the states on free atoms' orbitals, made orthogonal by Löwdin's method, and our own script averages over energy, so counts and shares are approximate.", "A shell's centre is the mean energy of the middle 80% of its filled states, over all its element's atoms, and its marks are the means around their 10% and 90% points. Its count includes its share of the bonds, so a formally empty shell has one too.", "Energies are from the Fermi level, and states are counted down to −12 eV, or −17 for Y 4d. A shell may have gaps between its marks, so its centre is a mean and needn't be a level. Weight in a distant band can pull a mark far out, and the centre too.", "Densities of states are of both spins, and are converged to about 5%, except beside narrow peaks and in dips. Those at the Fermi level are averaged over about 0.1 eV, so beside a steep edge they take in its tail.", "The rest of the states lies in shells that aren't named, such as most elements' outer s, or in no orbital, as between the atoms. Most metals' empty p shells aren't projected on, so their neighbours' counts and shares take in part of that weight.", "The d shell of Y is wide enough to take in part of the neighbours' states, so its weight in the filled states and at the Fermi level can be too high.", "The remaining notes are on the crystal's structure and ground state.", "r²SCAN puts the magnetic metals Cr, Fe and Co too low in energy beside many of their compounds, so one that has been made can seem unstable, most of all where that element is among its competing phases.", "A non-collinear magnetic order, of which none was calculated, may be lower.", "r²SCAN can give a metal moments that are too large, or that the real one lacks, and can choose the wrong order.", "r²SCAN's large moments on Mn made several metals' volumes over 5% too large in our tests."], "caution": "The crystal's structure or ground state is in some doubt; see the notes after the results.", "values": {"filled_shells": {"Y 4d": {"electrons_per_atom": 2.4, "centre_eV": -2.17, "lower_mark_eV": -4.7, "upper_mark_eV": -0.3}, "Mn 3d": {"electrons_per_atom": 5.6, "centre_eV": -3.03, "lower_mark_eV": -4.4, "upper_mark_eV": -1.0}, "Fe 3d": {"electrons_per_atom": 6.9, "centre_eV": -2.22, "lower_mark_eV": -4.1, "upper_mark_eV": -0.7}}, "states_at_the_fermi_level_per_eV_per_atom": 0.63, "mean_states_per_eV_per_atom_in_ranges_from_the_fermi_level": {"−1.5 to 0 eV": 0.98, "−0.3 to 0 eV": 0.64, "0 to 0.3 eV": 0.77, "0 to 1.5 eV": 1.04}, "shares_at_the_fermi_level_percent": {"Mn 3d": 48, "Fe 3d": 22, "Y 4d": 9, "the rest": 21}, "states_at_the_fermi_level_per_eV_per_atom_of_its_element": {"Y 4d": 0.77, "Mn 3d": 0.44, "Fe 3d": 0.6}}, "structure": {"cell": {"a": 4.787, "b": 12.633, "c": 6.691, "beta": 110.66}, "sites": [["Y", "2a", 0, 0, 0], ["Mn", "2d", 0, 0.5, 0.5], ["Mn", "8j", 0.1113, 0.3825, 0.2293], ["Mn", "8j", 0.1649, 0.1792, 0.348], ["Fe", "2c", 0, 0, 0.5], ["Fe", "4e", 0.25, 0.25, 0]], "relaxed_in": "r²SCAN", "starting_structure": "a calculated one from the Alexandria database"}, "ground_state": {"method": "r²SCAN", "program": "our DFT code", "energy_above_hull_meV_per_atom": 74, "magnetic_order": "ferrimagnetic", "kind_of_order_is_decided_in_this_method": false}, "notes_on_the_results": {"notes": ["Within 1.5 eV of the Fermi level the density of states, per eV and atom and averaged over about 0.1 eV, is highest (1.37) at +1.40 eV. Within 1.5 eV of the Fermi level it is lowest (0.63) at −0.05 eV.", "The remaining notes are on the crystal's structure and ground state.", "The magnetic order is undecided, since the lowest states are too close to rank with confidence."]}, "run_times": {"this_property": ["Our DFT code, r²SCAN single point with density of states (13 atoms, 486 k-points, 2,816-point k-mesh for the density of states, spin-polarised): 7.0 min on 16 vCPUs (Intel Xeon)."]}}